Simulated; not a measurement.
{"formula": "Sr3ZnRu2O9", "space_group": "P2_1/c", "property": "relaxed structure and formation energy", "method": {"name": "r²SCAN", "program": "dft", "known_error": "On oxides and halides in our tests, it missed measured formation enthalpies by 0.07 eV per atom and volumes by 1% on average. Its competing phases and elements may have used any of our builds. Put on one zero, their energies agreed within 0.13 meV per atom in nine of ten, but about one magnetic run in fifty ended in another state."}, "notes": ["A learned potential took the relaxation's first steps, and DFT finished it. No distortion of lower symmetry was looked for, except any that an order of spins or orbitals brings, so the crystal may be unstable against one.", "The hull is built from a list of measured and predicted phases of these elements, in the same method. Most of those were relaxed by a learned potential and then loosely by DFT, which in a few left the potential's cell as it was.", "In our tests the cohesive energies of 22 transition metals missed by 0.4 eV per atom on average, and a compound carries its elements' errors in proportion.", "A label such as Sr1 counts that element's sites, in the structure's order.", "The formation energy is relative to fcc Sr (ferromagnetic in r²SCAN, unlike the real metal; the moments lower that metal by about 8 meV per Sr atom), hcp Zn, hcp Ru and O₂ molecules.", "Our list of phases has no other structure of this formula, so none was compared.", "The calculation leaves out spin–orbit coupling, which is strong on Ru, and can change or remove the moments, and with them the order and any gap.", "r²SCAN can choose the wrong magnetic order, or give one to a crystal that really has none."], "caution": "Some of these results are doubtful; see the notes after them.", "structure": {"cell": {"a": 13.69, "b": 5.555, "c": 9.647, "beta": 90.31}, "sites": [["Sr", "4e", 0.0817, 0.0141, 0.6658], ["Sr", "4e", 0.2494, 0.5136, 0.5005], ["Sr", "4e", 0.4201, 0.0167, 0.3327], ["Zn", "2a", 0, 0, 0], ["Zn", "2b", 0.5, 0, 0], ["Ru", "4e", 0.1653, 0.4996, 0.8334], ["Ru", "4e", 0.3347, 0.5011, 0.1669], ["O", "4e", 0.0712, 0.003, 0.1878], ["O", "4e", 0.0898, 0.7227, 0.937], ["O", "4e", 0.1026, 0.238, 0.9234], ["O", "4e", 0.2339, 0.7285, 0.2385], ["O", "4e", 0.2481, 0.2298, 0.2253], ["O", "4e", 0.2675, 0.5039, 0.982], ["O", "4e", 0.3966, 0.0037, 0.8436], ["O", "4e", 0.4136, 0.7355, 0.61], ["O", "4e", 0.4275, 0.2213, 0.5958]], "relaxed_in": "r²SCAN", "before_relaxation": {"source": "a guess, made by putting other elements into another crystal's structure, and relaxing or resizing it with learned potentials", "space_group": "P2_1/c", "cell": {"a": 13.668, "b": 5.56, "c": 9.637, "beta": 90.14}, "sites": [["Sr", "4e", 0.0775, 0.0087, 0.6662], ["Sr", "4e", 0.2496, 0.5092, 0.4993], ["Sr", "4e", 0.4232, 0.0156, 0.3319], ["Zn", "2a", 0, 0, 0], ["Zn", "2b", 0.5, 0, 0], ["Ru", "4e", 0.1692, 0.5008, 0.8319], ["Ru", "4e", 0.3309, 0.5004, 0.1654], ["O", "4e", 0.074, 0.003, 0.1846], ["O", "4e", 0.0879, 0.7197, 0.9345], ["O", "4e", 0.1022, 0.2371, 0.919], ["O", "4e", 0.2361, 0.7296, 0.2421], ["O", "4e", 0.2504, 0.2302, 0.2296], ["O", "4e", 0.2634, 0.5036, 0.9859], ["O", "4e", 0.3985, 0.0011, 0.8409], ["O", "4e", 0.4113, 0.7337, 0.6085], ["O", "4e", 0.4268, 0.2186, 0.5924]]}}, "values": {"formation_energy_eV_per_atom": -2.139, "energy_above_hull_meV_per_atom": 0, "cohesive_energy_eV_per_atom": 5.14, "band_gap_eV": 1.31, "gap_is_direct": true, "least_direct_gap_eV": 1.31, "density_g_per_cm3": 6.11, "volume_Å3_per_atom": 12.23, "magnetic_order": "antiferromagnetic", "kind_of_order_is_decided_in_this_method": true, "net_moment_μB_per_formula_unit": 0.0, "dimensions_of_bonding": 3, "is_polar": false, "nearest_neighbours_Å": {"Ru–O": 1.9, "Zn–O": 2.05, "Sr–O": 2.53}, "neighbours": {"Sr1, Sr2 and Sr3": "12 O at 2.53 to 3.14 Å [SrO₁₂ cuboctahedron]", "Zn1 and Zn2": "6 O at 2.05 to 2.07 Å [ZnO₆ octahedron]", "Ru1 and Ru2": "6 O at 1.90 to 2.00 Å [RuO₆ octahedron]", "O1, O2, O3, O7, O8 and O9": "1 Ru at 1.90 Å, 1 Zn at 2.05 to 2.07 Å (Ru–O–Zn 163 to 167°) and 4 Sr at 2.53 to 3.10 Å", "O4": "2 Ru at 2.00 Å (164° apart) and 4 Sr (3 at 2.58 to 2.80 and 1 at 3.14 Å)", "O5 and O6": "2 Ru at 2.00 Å (163 to 165° apart) and 4 Sr at 2.55 to 3.11 Å"}, "shortest_distances_of_other_pairs_Å": {"Sr–Zn": 3.32, "Sr–Ru": 3.34, "Sr–Sr": 3.88, "Zn–Ru": 3.92, "Ru–Ru": 3.96}, "lowest_mixture_of_other_formulas": [{"formula": "Sr5Ru4O15", "space_group": "P-3c1", "share_of_atoms": 0.533, "formation_energy_eV_per_atom": -2.084, "structure_is_by_analogy": true}, {"formula": "Sr4Ru2O9", "space_group": "P321", "share_of_atoms": 0.333, "formation_energy_eV_per_atom": -2.319, "structure_is_from": "the Materials Project"}, {"formula": "ZnO", "space_group": "P6_3mc", "share_of_atoms": 0.133, "formation_energy_eV_per_atom": -1.636, "structure_is_from": "the Materials Project"}], "energy_above_that_mixture_meV_per_atom": -36}, "notes_on_the_results": {"notes": ["Through their 12 O, Sr1 and Sr3 each share faces with 6 Sr, 3 Zn and 5 Ru, and corners with 12 Sr. Through its 12 O, Sr2 shares faces with 6 Sr, 2 Zn and 6 Ru, and corners with 12 Sr. Through its 6 O, each Zn shares faces with 8 Sr, and corners with 6 Ru. Through its 6 O, each Ru shares faces with 8 Sr, and corners with 3 Zn and 3 Ru (Ru–O–Ru 163 to 165°).", "The relaxed crystal is itself among the listed phases, one built by analogy with a form of Sr₃CaRu₂O₉.", "The band gap is direct, at Γ. The valence bands are as high at the zone-boundary point k = (0, 0.5, 0.5), to within 0.01 eV. Here k is in the reciprocal axes of the conventional cell.", "Without a U, the gap in r²SCAN of a compound with moments on an open d shell can be several times too narrow."]}, "run_times": {"relaxation_and_ground_state": ["The learned potential PET-MAD, first guess at the structure, which DFT may not use (60 atoms): 17 s on 4 vCPUs (AMD EPYC).", "r²SCAN single point, 61 runs: from 17 s (60 atoms, 36 k-points, spin-polarised, light settings) to 5.0 min (60 atoms, 30 k-points, spin-polarised, light settings) on 16 vCPUs, summing to 78 min.", "r²SCAN relaxation, 4 runs (spin-polarised): from 44 s (60 atoms, 16 k-points, 7 steps) to 97 s (60 atoms, 16 k-points, 6 steps) on 16 vCPUs, summing to 4.2 min.", "r²SCAN single point with band energies, 2 runs (60 atoms, 60 k-points, spin-polarised): 4.2 min (bands at 32 k-points) and 4.8 min (bands at 43 k-points) on 16 vCPUs (Intel Xeon).", "Together these used 24 vCPU-hours."]}}